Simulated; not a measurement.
{"formula": "LaPd3Ga4", "space_group": "P4/mmm", "property": "orbital make-up of the electronic states", "method": {"name": "r²SCAN, with Löwdin's projections of the states", "program": "our DFT code", "known_error": "In our tests on 61 crystals, our DFT code and VASP agreed within 0.05 eV on a centre and 1 point on a share nine times in ten, but another choice of orbitals often changes a share by 10 to 60% of itself, and typically moves a centre by 0.1 eV, or by 0.3 for an early metal's d and 0.7 for a metal's p."}, "notes": ["Our DFT code projects the states on free atoms' orbitals, made orthogonal by Löwdin's method, and our own script averages over energy, so counts and shares are approximate.", "A shell's centre is the mean energy of the middle 80% of its filled states, over all its element's atoms, and its marks are the means around their 10% and 90% points. Its count includes its share of the bonds, so a formally empty shell has one too.", "Energies are from the Fermi level, and states are counted down to −12 eV, or −17 for La 5d, Ga 4s and Ga 4p. A shell may have gaps between its marks, so its centre is a mean and needn't be a level. Weight in a distant band can pull a mark far out, and the centre too.", "Densities of states are of both spins, and are converged to about 5%, except beside narrow peaks and in dips. Those at the Fermi level are averaged over about 0.1 eV, so beside a steep edge they take in its tail.", "The rest of the states lies in shells that aren't named, such as most elements' outer s, or in no orbital, as between the atoms. Most metals' empty p shells aren't projected on, so their neighbours' counts and shares take in part of that weight.", "The d shell of La is wide enough to take in part of the neighbours' states, so its weight in the filled states and at the Fermi level can be too high.", "The f shell of La is empty in the free atom, so its count is mixed in from other states, and its weight in the filled states and at the Fermi level depends much on the projection."], "values": {"filled_shells": {"La 5d": {"electrons_per_atom": 2.0, "centre_eV": -2.36, "lower_mark_eV": -6.1, "upper_mark_eV": -0.3}, "La 4f": {"electrons_per_atom": 0.2, "centre_eV": -1.75, "lower_mark_eV": -4.5, "upper_mark_eV": -0.2}, "Pd 4d": {"electrons_per_atom": 9.2, "centre_eV": -3.56, "lower_mark_eV": -5.1, "upper_mark_eV": -2.0}, "Ga 4s": {"electrons_per_atom": 1.1, "centre_eV": -6.54, "lower_mark_eV": -9.0, "upper_mark_eV": -1.5}, "Ga 4p": {"electrons_per_atom": 2.0, "centre_eV": -3.28, "lower_mark_eV": -7.5, "upper_mark_eV": -0.5}}, "states_at_the_fermi_level_per_eV_per_atom": 0.48, "mean_states_per_eV_per_atom_in_ranges_from_the_fermi_level": {"−1.5 to 0 eV": 0.48, "−0.3 to 0 eV": 0.49, "0 to 0.3 eV": 0.47, "0 to 1.5 eV": 0.45}, "shares_at_the_fermi_level_percent": {"Ga 4p": 44, "La 5d": 22, "Pd 4d": 17, "Ga 4s": 7, "La 4f": 3, "the rest": 8}, "states_at_the_fermi_level_per_eV_per_atom_of_its_element": {"La 5d": 0.82, "La 4f": 0.1, "Pd 4d": 0.22, "Ga 4s": 0.062, "Ga 4p": 0.42}}, "structure": {"cell": {"a": 4.315, "c": 8.114}, "sites": [["La", "1a", 0, 0, 0], ["Pd", "1b", 0, 0, 0.5], ["Pd", "2h", 0.5, 0.5, 0.1653], ["Ga", "4i", 0, 0.5, 0.328]], "relaxed_in": "r²SCAN", "starting_structure": "a calculated one from the Alexandria database"}, "ground_state": {"method": "r²SCAN", "program": "our DFT code", "energy_above_hull_meV_per_atom": 101, "magnetic_order": "none"}, "notes_on_the_results": {"notes": ["Within 1.5 eV of the Fermi level the density of states, per eV and atom and averaged over about 0.1 eV, is highest (0.56) at −0.90 eV. Within 1.5 eV of the Fermi level it is lowest (0.33) at +1.45 eV."]}, "run_times": {"this_property": ["Our DFT code, r²SCAN single point with density of states (8 atoms, 320 k-points, 1,800-point k-mesh for the density of states): 77 s on 4 vCPUs (Intel Xeon)."]}}